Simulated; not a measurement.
{"property": "capture of carriers at a defect's level", "host": "α-Al₂O₃", "formula": "Al2O3", "space_group": "R-3c", "defect": "C on a site of Al next to Ca on a site of Al", "symbol": "C_Al–Ca_Al", "level": "(+1/0)", "method": "Every value is calculated by DFT, and not measured, in our plane-wave PAW DFT code. Each is under its method's name: the screened hybrid HSE06; DD-r²SCAN, which is r²SCAN with a share of 1/ε∞ = 0.322 of unscreened exact exchange; the middle-range hybrid HISS; or plain r²SCAN, whose gap is too narrow. The cell has 190 sites, on r²SCAN's lattice, with one mean-value k-point and smooth cutoffs centred on 510 eV (HSE06 and HISS) and 540 eV (DD-r²SCAN and r²SCAN). Each charge's start came from a search of many sites, shapes and spins in r²SCAN and HSE06, on an earlier build. HSE06 relaxed those starts. To find two states that a downhill path joins, one charge's structure is then given the other charge and relaxed. Each method relaxed both states at those spins, and followed each along the line through the minima, with closed shells kept unpolarised. Lower electronic states were searched for at both minima's structures, and not at the other points. The points take a looser SCF tolerance than the default, which moved a test's energy by under 0.2 meV. Where the carrier leaves its orbital on the defect, the difference of the two curves is extended as a straight line. Levels have Kumagai and Oba's correction (Phys. Rev. B 89, 195205), and count from that method's own band edges. The ions beyond the cell are added, as a second vibration that a point charge displaces, to the relaxation energies, Huang–Rhys factors, light, barriers and cross-sections. Cross-sections follow Alkauskas, Yan and Van de Walle (Phys. Rev. B 90, 075202), on each method's anharmonic curves. All take HSE06's electron–phonon coupling with the bands within 26 meV of the edge, uncorrected for the cell's charge, and a point charge's Sommerfeld factor at HSE06's harmonic mean mass. That analysis is by our own code. There is no spin–orbit coupling, dispersion term, vibrational entropy or narrowing of the gap by vibrations.", "lab_check": {"result": "This kind missed most of the marks that were set before it was compared with measurements. Only its levels passed. The figures are HSE06's, mostly for Si, Ge and GaN, and no gate oxide or silicon nitride was checked.", "levels": "Passed in HSE06 and DD-r²SCAN, and missed in the other two. 55 of 57 were found, and missed by 0.13 eV on average (10% of the gap), and by up to 0.67. DD-r²SCAN's missed by 0.13, HISS's by 0.18 and r²SCAN's by 0.28. Differences within a host missed by 0.14 eV, which is 90% of their mean size, though those over 0.2 eV had the right sign in 93% of pairs. The only three in oxides (Ga₂O₃ and ZnO) were all about 0.4 eV too shallow (34 to 71% of their depth). HSE06's gaps of GaN and AlN are 8% too narrow, and the other hybrids' 5 to 16% too wide. Oxides' gaps may be further off.", "relaxation_energies": "Missed. 20 were too large by 0.17 eV on average (53% of the measured mean), as an offset and not a factor, and the other hybrids' were larger still. In GaN about 0.07 eV of that comes from how the measured ones are defined. Changes within a host were good to 28%, and those over 0.1 eV had the right sign in 96% of pairs. Ten phonon energies were 37% too low, largely as they leave out the ions beyond the cell.", "light": "Missed. All 16 energies were too low, by 0.45 eV on average (17%; DD-r²SCAN's missed by 12% and HISS's by 11%) and by up to 1.3 in ZnO, though changes over 0.2 eV within a host all had the right sign. Ten widths in GaN were within 11% on average, but their order was unreliable.", "cross_sections": "Missed badly. 30 of 44 got a value. The 16 that release under three times their relaxation energy were off by a median factor of 10, and by up to 10⁵. The other 14 were off by a median factor of about 6,000, and by up to 10¹⁰ or more, nearly all too low, as were all 7 at attractive centres.", "barriers": "Missed. The cross-sections' own had a value for only 11, which missed by 0.02 eV on average, or as much as their size. Of the 16 classical barriers on the curves, 8 were under 0.1 eV, and the rest were 0.12 to 2.3 eV. So a high barrier or a small cross-section here doesn't show that the real capture is slow."}, "known_error": "A random sample, of 69 levels of 25 defects, was repeated in HSE06 in a cell about twice as large, at one k-point. In gaps over 2 eV the levels moved by 0.3% of the gap on average, the relaxation energies by 1.5% of their mean and the barriers by 5% of theirs. In narrower gaps those were 1.3%, 7% and 27%, the last mostly in a few cases. Cross-sections typically moved under twofold, but at worst by over 10⁵ (in Ge). By the later, fuller set of those repeats, about one in nine distances between the minima, and one in seven Huang–Rhys factors, moved by 10% or more. Searching 26 crossings in all coordinates changed their barriers by about 20% of their mean, and lowered 5 by over 0.1 eV. In a small cell, VASP's HSE06 repeated 172 sums of the two relaxation energies to 0.3% of their mean in the wider gaps, and to 0.5% in the narrower. In one more it ended in another electronic state, and was 55% higher. A barrier that rests on an extended curve is rough. Searching 61 defects again, with three times the random moves, found a lower state at 7 of their 183 stable charges (4%).", "definitions": "Q is the mass-weighted distance along the straight line from the higher charge's minimum (x = 0) to the lower's (x = 1). A charge's relaxation energy is its energy at the other's structure above its own minimum. Its phonon energy is from the cell's curvature along Q about that minimum, and its Huang–Rhys factor counts the phonons in its relaxation. A barrier on the curves is the least classical energy at which the two states meet, with the carrier at its band's edge. Tunnelling or a crossing off the line can make a real activation energy far lower, and a repulsive centre's field adds to it. Marcus's is (released − λ)²/4λ, for the mean relaxation energy λ, where the two are within twofold. A capture is inverted if it releases more than the final charge's relaxation energy. Light's energies are vertical ones, between the level and that band's edge. They're given where they lie in the gap and both charges keep the carrier on the defect, and don't show that it glows. A width is at half height, for a Gaussian. It takes one vibration along the line for all those in the cell, and so is narrower than they would give wherever soft and stiff ones both take part. A cross-section is for direct capture by many phonons alone, into one final structure, and is the coefficient over √(3kT/m), with the density-of-states mass. It leaves out capture through excited or hydrogen-like states, other vibrations, Auger capture and light, so a real one can be far larger. The carrier is taken to be in its band, though many oxides trap holes by themselves. A host's atom between the sites, with an empty site beside it, has sometimes just swung aside by about 1 Å, with its bonds whole. A small v is a vacancy.", "notes_with_values_in_HSE06_unless_they_name_another_method": ["Some of these results are doubtful; see the notes after them."], "band_gap_eV": {"HSE06": 8.11, "DD-r²SCAN": 10.15, "HISS": 9.45, "r²SCAN": 7.15}, "level_above_valence_band_eV": {"HSE06": 0.89, "DD-r²SCAN": 1.97, "HISS": 1.41, "r²SCAN": 0.38}, "distance_between_the_minima_u½Å": {"HSE06": 1.6, "DD-r²SCAN": 1.7, "HISS": 1.7, "r²SCAN": 1.58}, "longest_move_of_an_atom_Å": {"HSE06": 0.15, "DD-r²SCAN": 0.18, "HISS": 0.18, "r²SCAN": 0.16}, "part_of_each_relaxation_energy_from_ions_beyond_the_cell_eV": 0.39, "states": [{"charge": 1, "net_spin_μB": 1, "structure_in_HSE06": "One Ca lies 0.30 Å from a 6-fold site of Al, with 6 O at 2.05 to 2.30 Å and 1 C at 3.01 Å. One C lies 0.81 Å from a 6-fold site of Al, with 3 O at 1.24 to 1.32 Å. Those two atoms are 3.01 Å apart.", "relaxation_is_a_rough_one_from_an_extended_curve_in": "HSE06, HISS and r²SCAN", "relaxation_energy_eV": {"HSE06": 1.16, "DD-r²SCAN": 1.55, "HISS": 1.57, "r²SCAN": 0.87}, "phonon_energy_meV": {"HSE06": 55, "DD-r²SCAN": 59, "HISS": 59, "r²SCAN": 43}, "Huang_Rhys_factor": {"HSE06": 17.0, "DD-r²SCAN": 23.0, "HISS": 24.0, "r²SCAN": 15.0}}, {"charge": 0, "net_spin_μB": 0, "structure_in_HSE06": "One Ca lies 0.30 Å from a 6-fold site of Al, with 6 O at 2.05 to 2.31 Å and 1 C at 2.99 Å. One C lies 0.83 Å from a 6-fold site of Al, with 3 O at 1.24 to 1.32 Å. Those two atoms are 2.99 Å apart.", "relaxation_energy_eV": {"HSE06": 1.51, "DD-r²SCAN": 1.7, "HISS": 1.7, "r²SCAN": 1.31}, "phonon_energy_meV": {"HSE06": 62, "DD-r²SCAN": 64, "HISS": 64, "r²SCAN": 56}, "Huang_Rhys_factor": {"HSE06": 22.0, "DD-r²SCAN": 24.0, "HISS": 24.0, "r²SCAN": 20.0}}], "electron_capture": {"reaction": "C_Al–Ca_Al(+1) + e⁻ → C_Al–Ca_Al(0)", "centre": "attractive", "energy_released_eV": {"HSE06": 7.22, "DD-r²SCAN": 8.18, "HISS": 8.03, "r²SCAN": 6.78}, "barrier_on_the_curves_eV": {"HSE06": "over 2.5", "DD-r²SCAN": "over 2.5", "HISS": "over 2.5", "r²SCAN": "over 2.5"}, "Marcus's_barrier_eV": {"HSE06": "over 2.5", "DD-r²SCAN": "over 2.5", "HISS": "over 2.5", "r²SCAN": "over 2.5"}, "emitted_light_eV": {"HSE06": 5.71, "DD-r²SCAN": 6.48, "HISS": 6.34, "r²SCAN": 5.46}, "its_width_at_0_K_eV": {"HSE06": 0.79, "DD-r²SCAN": 0.82, "HISS": 0.82, "r²SCAN": 0.77}, "absorbed_light_that_frees_the_carrier_eV": {"DD-r²SCAN": 9.73}, "doubts_on_the_cross_section": "In HSE06 the capture releases over three times its relaxation energy, where one vibration gives far too little, and other routes usually take over. The coupling along the line is very weak, as it is where symmetry forbids it, so other vibrations, or a band just past the edge, may carry the capture. An attractive centre often captures much faster through its hydrogen-like states.", "direct_multiphonon_cross_section_at_300_K_cm²": {"HSE06": "under 1e-24", "DD-r²SCAN": "under 1e-24", "HISS": "under 1e-24", "r²SCAN": "under 1e-24"}, "in_HSE06": {"coupling_eV_per_u½Å": 0.001, "coupling_taken_at": "C_Al–Ca_Al(+1)", "Sommerfeld_factor_at_300_K": 10.0}}, "hole_capture": {"reaction": "C_Al–Ca_Al(0) + h⁺ → C_Al–Ca_Al(+1)", "centre": "neutral", "energy_released_eV": {"HSE06": 0.89, "DD-r²SCAN": 1.97, "HISS": 1.41, "r²SCAN": 0.38}, "barrier_rests_on_an_extended_curve_in": "HSE06, DD-r²SCAN, HISS and r²SCAN", "barrier_on_the_curves_eV": {"HSE06": 0.02, "DD-r²SCAN": 0.04, "HISS": 0.0, "r²SCAN": 0.08}, "Marcus's_barrier_eV": {"HSE06": 0.04, "DD-r²SCAN": 0.02, "HISS": 0.01, "r²SCAN": 0.12}, "emitted_light_eV": {"DD-r²SCAN": 0.41}, "absorbed_light_that_frees_the_carrier_eV": {"HSE06": 2.41, "DD-r²SCAN": 3.67, "HISS": 3.11, "r²SCAN": 1.69}, "doubts_on_the_cross_section": "A value over 2.0e-14 cm² passes what s-wave scattering allows at 300 K, so it only shows that the capture is very fast.", "direct_multiphonon_cross_section_at_300_K_cm²": {"HSE06": 2e-14, "DD-r²SCAN": 1.6e-14, "HISS": 2.5e-14, "r²SCAN": 3.7e-15}, "its_range_among_the_hybrids_in_decades": 0.2, "in_HSE06": {"coupling_eV_per_u½Å": 0.068, "coupling_taken_at": "C_Al–Ca_Al(+1)", "Sommerfeld_factor_at_300_K": 1.0, "coefficient_at_300_K_cm³_per_s": 1.6e-07, "cross_section_cm²": {"150 K": 2.9e-14, "450 K": 1.5e-14}, "its_activation_energy_near_300_K_eV": -0.02}}, "agreement_between_methods": {"the_level_lies": {"in the gap's lower half": "HSE06, DD-r²SCAN, HISS and r²SCAN"}, "the_lower_barrier_on_the_curves_is": {"the hole's": "HSE06, DD-r²SCAN, HISS and r²SCAN"}, "the_electron's_capture_is": {"inverted": "HSE06, DD-r²SCAN, HISS and r²SCAN"}, "the_hole's_capture_is": {"not inverted": "HSE06, HISS and r²SCAN", "inverted": "DD-r²SCAN"}, "range_of_λ_among_the_hybrids_as_percent_of_its_mean": 20}, "atoms_in_HSE06": {"orbital_that_takes_the_carrier": "By Löwdin's projections at x = 0.5 and one k-point, which can make like atoms differ, it has 62% on O9 (mostly p) and 14% on O14 (mostly p), and 5% on the half of the atoms that is furthest from the defect.", "bonds_and_near_distances_that_change_most_Å_from_+1_to_0": ["O9–Al2 2.019 → 1.873", "Al1–O9 1.896 → 1.769", "Al1–O12 1.904 → 2.027", "Al3–O16 1.867 → 1.963", "Al2–O13 1.860 → 1.952", "O14–Al4 2.043 → 1.954"], "columns": "atom | place at x = 0, in Å from the defect's middle | move to x = 1, in Å | moments at x = 0 and 1, in μB | Bader charges likewise", "nearest_atoms": ["Ca1 | 0.03 -1.47 0.31 | -0.01 0.00 0.00 | 0.00 0.00 | 1.55 1.55", "C1 | -0.03 1.47 -0.31 | -0.01 -0.01 0.02 | 0.00 0.00 | 2.42 2.42", "O1 | 0.67 0.45 -0.36 | 0.00 -0.01 -0.01 | 0.00 0.00 | -1.38 -1.38", "O2 | -1.31 1.42 -0.29 | -0.01 -0.04 0.09 | 0.02 0.00 | -1.40 -1.41", "O3 | 0.60 2.63 -0.23 | -0.01 -0.02 0.04 | 0.00 0.00 | -1.45 -1.45", "O4 | 0.81 -3.28 -0.29 | 0.00 0.00 0.00 | 0.00 0.00 | -1.67 -1.68", "O5 | -1.95 -1.29 -0.33 | -0.01 -0.01 0.01 | 0.00 0.00 | -1.68 -1.68", "O6 | 1.50 -1.42 2.02 | 0.00 0.00 0.00 | 0.00 0.00 | -1.69 -1.69", "O7 | -0.85 -0.15 1.97 | 0.00 -0.01 0.01 | 0.00 0.00 | -1.69 -1.69", "O8 | -0.78 -2.83 1.99 | 0.00 0.00 0.00 | 0.00 0.00 | -1.69 -1.69", "O9 | -0.82 2.69 -2.59 | 0.01 -0.08 0.07 | 0.71 0.00 | -1.07 -1.70", "O10 | 1.48 1.26 -2.57 | 0.04 -0.01 0.00 | 0.01 0.00 | -1.69 -1.70", "O11 | -0.86 -0.05 -2.54 | 0.00 -0.04 0.02 | 0.02 0.00 | -1.69 -1.71", "Al1 | -0.07 4.11 -1.58 | -0.05 -0.11 -0.09 | 0.01 0.00 | 2.59 2.59", "Al2 | -0.02 1.19 -3.68 | -0.03 0.06 0.10 | 0.01 0.00 | 2.59 2.59", "O12 | 0.68 5.22 -0.22 | -0.01 -0.01 -0.02 | 0.00 0.00 | -1.72 -1.72", "Al3 | -2.53 2.63 -3.33 | 0.11 0.01 0.04 | 0.01 0.00 | 2.59 2.59", "O13 | 0.68 -0.26 -4.61 | -0.01 0.01 0.02 | 0.00 0.00 | -1.72 -1.72", "O14 | -1.68 3.89 -4.54 | -0.05 0.03 -0.08 | 0.14 0.00 | -1.62 -1.73", "O15 | 3.09 1.37 -4.63 | 0.01 0.00 0.00 | 0.00 0.00 | -1.72 -1.73", "O16 | -3.91 2.62 -4.59 | 0.01 0.01 0.01 | 0.00 0.00 | -1.73 -1.73", "Al4 | -2.42 2.59 -5.94 | 0.00 0.03 0.03 | 0.00 0.00 | 2.59 2.59"]}, "curves_in_HSE06": {"columns": "x | Q in u½Å | the cell's energy in eV above its own minimum, of C_Al–Ca_Al(+1) | of C_Al–Ca_Al(0). Brackets mark a point that the curve leaves out, as one charge's electrons are changing their state there or before it, and a dash one that wasn't obtained.", "points": ["-1.61 | -2.59 | 2.606 | 7.351", "-1.19 | -1.91 | 1.404 | 5.203", "-0.79 | -1.26 | 0.605 | 3.489", "-0.39 | -0.63 | 0.148 | 2.143", "0.00 | 0.00 | 0.000 | 1.119", "0.25 | 0.40 | 0.057 | 0.636", "0.50 | 0.80 | 0.220 | 0.286", "0.75 | 1.20 | 0.451 | 0.072", "1.00 | 1.60 | (0.653) | 0.000", "1.35 | 2.16 | (0.880) | 0.145", "1.71 | 2.73 | (1.360) | 0.608", "2.06 | 3.31 | – | 1.409", "2.43 | 3.90 | – | 2.612"]}, "host_crystal": {"primitive_cell_Å": ["-4.7596 0.0000 0.0000", "2.3798 -4.1219 0.0000", "-2.3798 1.3740 4.3321"], "supercell_matrix": [[-2, -3, -1], [0, 2, -1], [3, 0, -1]], "nearest_image_Å": 12.7, "means_over_directions_in_r²SCAN": {"optical_permittivity": 3.1, "static_permittivity": 10.1, "mean_longitudinal_optical_phonon_meV": 108}, "masses_of_one_band_and_valley_in_HSE06": {"electron": {"density_of_states": 0.38, "harmonic_mean": 0.38}, "hole": {"density_of_states": 2.1, "harmonic_mean": 0.9}}}, "notes_on_the_results": {"notes_with_values_in_HSE06_unless_they_name_another_method": ["This C_Al–Ca_Al(+1) lies 0.15 eV above the lowest that was found at that charge, and so is metastable. The level between the two charges' lowest states is at 1.05 eV from the valence band's edge.", "The search for starts, in HSE06 or r²SCAN, met a state a little under its own lowest C_Al–Ca_Al(+1), at this charge or another, in which the host had rearranged further or another defect had formed. That state wasn't taken as a start."]}, "run_times": ["HSE06 relaxation and search for lower electronic states in our DFT code, 4 runs (190 atoms): 18 to 52 s each on one H100.", "HSE06 in our DFT code: both charges' relaxations, the points of both curves, and the searches for lower electronic states (190 atoms): 177 s on one H100.", "HSE06 relaxation of the perfect supercell, and band edges in the primitive cell, in our DFT code (190 atoms): 22 s on one H200.", "HSE06 electron–phonon couplings with the band edges in our DFT code (190 atoms): 107 s on one H100.", "DD-r²SCAN in our DFT code: both charges' relaxations, the points of both curves, and the searches for lower electronic states (190 atoms): 236 s on one H100.", "DD-r²SCAN relaxation of the perfect supercell, and band edges in the primitive cell, in our DFT code (190 atoms): 14 s on one H200.", "HISS in our DFT code: both charges' relaxations, the points of both curves, and the searches for lower electronic states (190 atoms): 297 s on one H100.", "HISS relaxation of the perfect supercell, and band edges in the primitive cell, in our DFT code (190 atoms): 28 s on one H200.", "r²SCAN in our DFT code: both charges' relaxations, the points of both curves, and the searches for lower electronic states (190 atoms): 807 s on 32 vCPUs (AMD EPYC 9755).", "r²SCAN relaxation of the perfect supercell, and band edges in the primitive cell, in our DFT code (190 atoms): 12 s on 32 vCPUs (AMD EPYC)."]}